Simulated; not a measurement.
{"formula": "La2YPt4Ga3", "space_group": "P-4m2", "property": "electric field gradients and quadrupole couplings", "method": {"name": "r²SCAN", "program": "our DFT code", "known_error": "In our tests on 74 crystals, 83 quadrupole couplings of various elements lay typically 10% from the measured ones, and within 25% four times in five, though small ones can be far off."}, "notes": ["The gradients are for atoms at rest. Vzz is the tensor's principal value of largest size. A coupling is the size of eQVzz/h, for the isotope's tabulated quadrupole moment Q (Stone, IAEA, INDC(NDS)-0833, 2021). A site's number counts its element's sites in the structure's order. The gradients are calculated with harder PAW data than usual, which can change the gradients at elements other than Pt by about a tenth.", "Spin–orbit coupling is left out, which can move the gradients at and beside Pt. In our tests it moved some heavy elements' by next to nothing, and Bi's in Bi₂Se₃ by over half."], "caution": "Some of these results are doubtful; see the notes after them.", "structure": {"cell": {"a": 4.313, "c": 11.248}, "sites": [["La", "2g", 0, 0.5, 0.2709], ["Y", "1a", 0, 0, 0], ["Pt", "1c", 0.5, 0.5, 0.5], ["Pt", "1d", 0, 0, 0.5], ["Pt", "2g", 0, 0.5, 0.8421], ["Ga", "1b", 0.5, 0.5, 0], ["Ga", "2g", 0, 0.5, 0.6192]], "relaxed_in": "r²SCAN", "starting_structure": "a calculated one from the Alexandria database"}, "values": {"sites": {"La": {"Vzz_1e21_V_per_m2": 6.97, "asymmetry": 0.56, "isotope": "139La", "quadrupole_coupling_size_MHz": 34.7, "highest_NQR_line_MHz": 7.2}, "Y": {"Vzz_1e21_V_per_m2": 6.96, "asymmetry": 0.0}, "Ga1": {"Vzz_1e21_V_per_m2": 1.78, "asymmetry": 0.0, "isotope": "69Ga", "quadrupole_coupling_size_MHz": 7.35, "highest_NQR_line_MHz": 3.67}, "Ga2": {"Vzz_1e21_V_per_m2": -3.31, "asymmetry": 0.2, "isotope": "69Ga", "quadrupole_coupling_size_MHz": 13.7, "highest_NQR_line_MHz": 6.89}}}, "ground_state": {"method": "r²SCAN", "program": "our DFT code", "energy_above_hull_meV_per_atom": 77, "magnetic_order": "none"}, "notes_on_the_results": {"notes": ["At Pt1, a coarser mesh of k-points changes the gradient by 7%.", "At Pt2, a coarser mesh of k-points changes the gradient by 13%.", "By Löwdin's projections, Pt1's d orbitals hold 9.00 electrons, and dxy + dx²−y² − (dxz + dyz)/2 − dz² is −0.05, with z along the axis of Vzz; Pt2's d orbitals hold 8.99 electrons, and dxy + dx²−y² − (dxz + dyz)/2 − dz² is −0.02, with z along the axis of Vzz; Pt3's d orbitals hold 8.99 electrons, and dxy + dx²−y² − (dxz + dyz)/2 − dz² is −0.01, with z along the axis of Vzz. These counts move charge from anions to cations, so they compare only between sites with like neighbours, and to about 0.03 electron. A positive imbalance makes Vzz more positive, but uneven p orbitals, which aren't counted, often outweigh it.", "The gradient at Pt1, Pt2 and Pt3 is what is left of large parts that cancel. In our repeats of gradients over 0.3 × 10²¹ V/m² that passed our other checks, our DFT code's and VASP's sizes differed by over a quarter at 3 of 36 sites of Pd and 12 of 55 of Pt.", "At La, Y, Ga1 and Ga2, a coarser mesh of k-points may change the gradient by up to a quarter, or by 0.04 × 10²¹ V/m² where it is small."]}, "run_times": {"this_property": ["Our DFT code, r²SCAN single point with electric field gradients, 2 runs (10 atoms, 800 eV cutoff): 71 s (968 k-points) and 3.9 min (1,960 k-points) on 16 vCPUs (Intel Xeon).", "Our DFT code, r²SCAN single point (10 atoms, 384 k-points): 79 s on 4 vCPUs (Intel Xeon).", "Together these used 87 vCPU-minutes."]}}